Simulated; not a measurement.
{"formula": "Rb2Be(SO4)2·2H2O", "space_group": "P2_1/c", "property": "elastic stiffness", "method": {"name": "r²SCAN, from the stresses under strains of about 1% with the atoms relaxed, at 0 K", "program": "dft", "known_error": "In our tests of r²SCAN on semiconductors and insulators without moments, the bulk modulus was typically 6% from the measured one (167 crystals), and the shear modulus 4%, mostly too high (57)."}, "notes": ["The constants are the independent ones, in Voigt's notation, with x along a and y in the plane of a and b.", "The first three moduli are a polycrystal's, as Hill's means of Reuss's and Voigt's bounds, and they give the sound speeds and the Debye temperature. The hydrostatic bulk modulus is a single crystal's, in the limit of zero pressure. The minimum conductivity is Cahill's estimate of what vibrations alone would carry in the same solid fully disordered, at high temperature, and isn't the crystal's.", "An elastically stable crystal can still have unstable vibrations.", "The remaining notes are on the crystal's structure and ground state.", "The gap in r²SCAN is typically 20 to 30% too narrow, by our tests."], "structure": {"cell": {"a": 11.373, "b": 11.908, "c": 7.413, "beta": 96.95}, "sites": [["Rb", "4e", 0.0923, 0.2378, 0.4854], ["Rb", "4e", 0.3921, 0.1026, 0.8434], ["Be", "4e", 0.2298, 0.5805, 0.9247], ["H", "4e", 0.0867, 0.5182, 0.7083], ["H", "4e", 0.1826, 0.5875, 0.6139], ["H", "4e", 0.2914, 0.7367, 0.4049], ["H", "4e", 0.4039, 0.6796, 0.9653], ["S", "4e", 0.1274, 0.5551, 0.2603], ["S", "4e", 0.3662, 0.1064, 0.3462], ["O", "4e", 0.0099, 0.5904, 0.3059], ["O", "4e", 0.137, 0.0672, 0.7597], ["O", "4e", 0.1382, 0.6019, 0.0739], ["O", "4e", 0.1459, 0.5794, 0.727], ["O", "4e", 0.2223, 0.6045, 0.3916], ["O", "4e", 0.2764, 0.1811, 0.2502], ["O", "4e", 0.3037, 0.0316, 0.472], ["O", "4e", 0.32, 0.6855, 0.9117], ["O", "4e", 0.4225, 0.0361, 0.2203], ["O", "4e", 0.4525, 0.1728, 0.4672]], "relaxed_in": "r²SCAN", "starting_structure": "a calculated one from the Materials Project"}, "values": {"bulk_modulus_GPa": 28.2, "shear_modulus_GPa": 13.1, "young_modulus_GPa": 34.0, "poisson_ratio": 0.3, "elastically_stable": true, "elastic_constants_GPa": {"C11": 51.2, "C12": 24.3, "C13": 12.1, "C22": 52.1, "C23": 12.6, "C33": 54.7, "C44": 9.7, "C55": 10.2, "C66": 13.1, "C15": 0.5, "C25": 0.0, "C35": -5.7, "C46": 1.2}, "density_g_per_cm3": 2.72, "hydrostatic_bulk_modulus_GPa": 27.9, "bulk_modulus_bounds_GPa": [27.9, 28.4], "shear_modulus_bounds_GPa": [12.3, 13.9], "universal_anisotropy_index": 0.65, "bulk_over_shear_modulus": 2.15, "young_moduli_along_x_y_z_GPa": [39.0, 39.6, 47.4], "linear_compressibilities_along_x_y_z_per_TPa": [11.1, 10.6, 14.2], "longitudinal_sound_speed_km_per_s": 4.1, "transverse_sound_speed_km_per_s": 2.19, "mean_sound_speed_km_per_s": 2.45, "debye_temperature_K": 309, "minimum_lattice_thermal_conductivity_W_per_m_K": 0.85}, "measured": ["Measured: density 2.722 g/cm³ (calculated from X-ray cell)."], "ground_state": {"method": "r²SCAN", "program": "dft", "energy_above_hull_meV_per_atom": 0, "magnetic_order": "none"}, "run_times": {"this_property": ["r²SCAN relaxation in a fixed cell for the elastic constants, 9 runs (76 atoms, 24 k-points): from 40 s (2 steps) to 3.0 min (7 steps) on 16 vCPUs (Intel Xeon), summing to 15 min."]}}